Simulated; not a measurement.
{"formula": "Ba3Lu4O9", "space_group": "R32", "property": "point defect", "of": {"defect": "Co on Lu's site", "site_is_one_of": [["Lu", "6c", 0, 0, 0.157], ["Lu", "6c", 0, 0, 0.2819]]}, "method": {"name": "r²SCAN supercell at one k-point, searched from several starting structures in PBEsol, corrected for its size, and set against HSE06's band edges", "program": "VASP 6.6.1, with our DFT code for the band edges and the permittivity, and pydefect 0.10.1 for the correction", "known_error": "Twenty-nine levels of Ti to Cu, nearly all in tetrahedral semiconductors, were 0.2 eV from measured ones on average, but both in gaps of over 3.5 eV were 0.8 too high; formation energies were 0.5 eV off for Schottky and Frenkel pairs, nearly all in halides, and a like calculation of neutral oxygen vacancies was 0.8 eV off."}, "notes": ["Charges from +2 to −2 were calculated, in a supercell of 64 atoms whose images lie 10.8 Å apart. There, at one mean-value k-point, away from Γ, VASP relaxed 25 defect structures with PBEsol, and then, with r²SCAN, the best at each charge that the defect held. A relaxation stops, often at its first step in the second functional, once it is predicted to gain under 4 meV more in the first or 8 meV in the second, and that gain is counted. One that runs out of steps may have up to 50 meV left. The size correction (after Kumagai and Oba) uses a static permittivity of 21 to 58 by axis.", "An electron that might trap itself beside it wasn't sought. Places off the site weren't searched at a charge of 0, and so small an ion may lie lower at one. Only the nearest neighbours are listed, so longer bonds may be left out.", "The remaining notes are on the crystal's structure and ground state.", "The gap in r²SCAN is typically 20 to 30% too narrow, by our tests."], "caution": "Some of these results are doubtful; see the notes after them.", "values": {"stable_charges": null, "transition_levels": null, "formation_energy_with_fermi_level_at_valence_band_top_eV": null, "formation_energy_with_fermi_level_in_mid_gap_eV": null}, "structure": {"cell": {"a": 5.999, "c": 24.889}, "sites": [["Ba", "3a", 0, 0, 0], ["Ba", "6c", 0, 0, 0.4183], ["Lu", "6c", 0, 0, 0.157], ["Lu", "6c", 0, 0, 0.2819], ["O", "9d", 0.5498, 0, 0], ["O", "18f", 0.0121, 0.4611, 0.4436]], "relaxed_in": "r²SCAN", "starting_structure": "a calculated one from the Open Quantum Materials Database"}, "ground_state": {"method": "r²SCAN", "program": "our DFT code", "energy_above_hull_meV_per_atom": 8, "magnetic_order": "none"}, "notes_on_the_results": {"notes": ["The band edges are HSE06's, by our DFT code, 4.7 eV apart. Aligned by the mean electrostatic potential, HSE06's valence-band top lies 0.97 eV below r²SCAN's, and its conduction-band bottom 0.16 eV above r²SCAN's, whose gap is 3.57 eV with the supercell's settings. Unless it is said below, a deep level stays put while those edges move, so its depth changes by that edge's shift.", "The defect's levels aren't settled, since at a charge of +1 the whole cell rearranged. Started from the same rearrangement, the perfect supercell falls by 0.52 eV in PBEsol, so at the search's rough settings the crystal itself isn't stable.", "The study goes on without counting those runs of the defect, so none of the numbers below is settled. r²SCAN also puts Lu's 4f levels so high that they would take a hole that belongs elsewhere. As the Fermi level rises through the gap, the defect's charge goes from +2 to +1, then 0, then −1, then −2. (+2/+1) lies 0.63 eV above the valence-band top and 4.07 eV below the conduction-band bottom. (+1/0) lies 1.36 eV above the valence-band top and 3.34 eV below the conduction-band bottom. (0/−1) lies 2.34 eV above the valence-band top and 2.36 eV below the conduction-band bottom. (−1/−2) lies 4.34 eV above the valence-band top and 0.35 eV below the conduction-band bottom.", "At a charge of 0, it has 6 O at 2.01 to 2.04 Å, where Lu had 6 O at 2.17 to 2.24 Å. At a charge of −1, with three unpaired electrons and 88% of the atoms' spin on one Co, it has 6 O at 2.11 to 2.20 Å, where Lu had 6 O at 2.17 to 2.24 Å. At a charge of +1, with one unpaired electron and 88% of the atoms' spin on one Co, it has 6 O at 1.93 to 2.01 Å, where Lu had 6 O at 2.17 to 2.24 Å. At a charge of +2, with two unpaired electrons and 75% of the atoms' spin on one Co, it has 6 O at 1.88 to 2.01 Å, where Lu had 6 O at 2.17 to 2.24 Å. At a charge of −2, with two unpaired electrons and 89% of the atoms' spin on one Co, it has 6 O at 2.18 to 2.24 Å, where Lu had 6 O at 2.17 to 2.24 Å.", "Formation energy, not settled: 0.70 eV with the Fermi level in mid-gap (−1.27 eV at the valence-band top and −2.00 eV at the conduction-band bottom), under the conditions of growth that favour the defect most, with chemical potentials, counted from the elements at 0 K, of −0.39 eV for Co and −6.32 eV for Lu, in equilibrium with solid BaLu₂O₄ from the Materials Project, solid Ba₃CoO₅ from the Materials Project and solid Ba₃CoO₄ (structure by analogy). Where the energy is below zero, the defect would form until it had moved the Fermi level.", "At a charge of +1 the defect can capture an electron from the conduction-band bottom, which frees 3.34 eV. Its luminescence isn't settled, since its levels aren't, so these numbers are only for information. The atoms then move, by 2.0 amu^½ Å in mass-weighted distance, and give 0.83 eV to phonons, so the emission peaks at 2.51 eV. Of that relaxation, 0.44 eV is the correction for the cell's size, mostly for the ions' polarisation beyond it. The motion and its forces are only those within the cell. By the forces that set off that motion, the phonons' mean energy is 58 meV, and so the Huang–Rhys factor is 14. That makes the band 0.52 eV wide at half its height in the cold, and 0.57 eV at 300 K. The two states' parabolas cross 1.9 eV up, which is the classical barrier to capture without light. Any error in HSE06's gap passes into these energies.", "At a charge of +2, +1 and −1 at least one starting structure didn't settle, or rearranged the whole cell, and is left out. It didn't settle on every site, so a lower one may have been missed. Where Co has a partly filled d or f shell, its levels are less sure, since r²SCAN misplaces such a shell.", "These further numbers aren't settled. Another state at a charge of +1 isn't counted, since the whole cell rearranged. If it is counted, then by r²SCAN's own states, at +2, +1, 0, −1 and −2, (+2/+1) lies 0.35 eV above the valence-band top, and (+1/0) lies 1.63 eV above the valence-band top. A rearranged cell's energy may include the 0.52 eV that the perfect supercell gains too.", "The remaining notes are on the crystal's structure and ground state.", "The crystal lies 8 meV per atom above another structure of this formula, one from the Materials Project in space group R3."]}, "run_times": {"this_property": ["Our DFT code, r²SCAN single point (16 atoms, 49 k-points): 8 s on 4 vCPUs (AMD EPYC).", "Our DFT code, HSE06 single point with band energies (16 atoms, 25 k-points, bands at 4 k-points): 2.3 min on 16 vCPUs (Intel Xeon).", "Our DFT code, r²SCAN single point with band energies (16 atoms, 108 k-points, bands at 4 k-points): 12 s on 4 vCPUs (AMD EPYC).", "Our DFT code, r²SCAN DFPT Γ-point phonons, permittivity and Born charges with their ground state (16 atoms, 49 k-points, further k-points of its own for the field's response): 56 s on 16 vCPUs (AMD EPYC).", "pydefect, finite-size charge corrections, 27 runs: 2 to 4 s each on 4 vCPUs, summing to 77 s.", "Its runs, timed or not, include those on the perfect crystal, and any on an element, but not those behind its hull of competing phases."]}}